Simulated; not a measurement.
{"formula": "AgVO(AsO4)", "space_group": "C2/c", "property": "phonon spectrum", "method": {"name": "harmonic phonons by finite displacements in r²SCAN+U", "program": "Our DFT code for the forces and phonopy 4.13 for the interpolation, with our own scripts for the force constants and sums", "known_error": "In our tests of r²SCAN, 11 of 136 crystals with a measured structure had an imaginary mode, and in 7 crystals whose lowest mode was at 20i to 73i cm⁻¹, VASP's lay within 9 cm⁻¹ of it."}, "notes": ["The force constants are from frozen waves at 6 distinct wavevectors, on a superlattice that is at least 11 Å across.", "The LO–TO splitting is from Born charges and ε∞ found by perturbation theory in our DFT code with PBEsol+U, on the crystal as relaxed in PBEsol+U, with a U of 2.4 eV on V, so the longitudinal modes and the highest frequency are less sure than the rest.", "The zone's boundary is listed only where a wave doubles the cell.", "The dispersion's lines are in the reciprocal axes of the conventional cell, and run from Γ up to the wave that doubles the primitive cell. A point with * is interpolated, which is least sure for the lowest branches, and can make a real mode imaginary. At ζ = 0 the longitudinal modes have their shift for that direction.", "A negative frequency is an imaginary one.", "Wavevectors q are in the reciprocal axes of the conventional cell. After ≡ comes the shortest equivalent one.", "The remaining notes are on the crystal's structure and ground state.", "r²SCAN+U can choose the wrong magnetic order, or give one to a crystal that really has none.", "A U can give moments to a compound with one d electron that really has none, as it does the metal SrVO₃, and VO₂, whose ions really pair."], "caution": "Some of these results are doubtful; see the notes after them.", "structure": {"cell": {"a": 6.691, "b": 8.902, "c": 7.015, "beta": 113.73}, "sites": [["Ag", "4e", 0, 0.3289, 0.25], ["V", "4a", 0, 0, 0], ["As", "4e", 0, 0.6864, 0.25], ["O", "4e", 0, 0.0547, 0.25], ["O", "8f", 0.1081, 0.2047, 0.6161], ["O", "8f", 0.1913, 0.4282, 0.9176]], "relaxed_in": "r²SCAN+U (U = 1 eV on V)", "starting_structure": "a calculated one from the Alexandria database"}, "values": {"has_imaginary_modes": true, "most_imaginary_frequency_cm-1": -344, "most_imaginary_at": "Γ", "highest_frequency_cm-1": 898, "optical_frequencies_at_gamma_cm-1": [-344, 51, 71, 71, 97, 112, 122, 128, 160, 163, 165, 167, 202, 215, 230, 238, 260, 268, 281, 284, 295, 299, 314, 319, 334, 361, 369, 392, 394, 405, 409, 450, 454, 460, 481, 541, 685, 746, 752, 778, 778, 784, 845, 858, 884], "frequencies_at_zone_boundary_cm-1": {"q = (1, 0, 0) ≡ (0, 1, 0)": [-340, 47, 52, 61, 88, 89, 105, 114, 125, 128, 138, 169, 170, 210, 210, 218, 223, 229, 232, 237, 244, 248, 269, 278, 290, 317, 331, 357, 364, 367, 373, 413, 425, 433, 446, 454, 466, 494, 544, 681, 755, 771, 781, 787, 812, 847, 877, 879], "q = (1/2, 1/2, 0)": [-340, 44, 56, 62, 88, 88, 98, 109, 109, 135, 135, 155, 166, 185, 187, 191, 218, 221, 224, 240, 260, 277, 285, 286, 292, 313, 329, 359, 360, 364, 388, 403, 416, 434, 455, 456, 473, 483, 549, 701, 751, 765, 774, 784, 821, 848, 860, 898], "q = (1/2, 1/2, 1/2)": [52, 60, 77, 85, 87, 88, 105, 108, 120, 133, 169, 172, 185, 188, 193, 202, 225, 242, 247, 252, 260, 281, 290, 299, 314, 334, 339, 344, 363, 393, 403, 410, 422, 424, 437, 439, 477, 503, 611, 651, 753, 764, 774, 786, 824, 835, 866, 893], "q = (0, 0, 1/2)": [54, 54, 66, 66, 84, 84, 107, 107, 131, 131, 164, 164, 177, 177, 206, 206, 233, 233, 250, 250, 287, 287, 292, 292, 319, 319, 354, 354, 381, 381, 396, 396, 429, 429, 462, 462, 470, 470, 659, 659, 750, 750, 778, 778, 845, 845, 875, 875], "q = (1, 0, 1/2) ≡ (0, 1, 1/2)": [59, 59, 78, 78, 90, 90, 118, 118, 141, 141, 172, 172, 205, 205, 215, 215, 220, 220, 241, 241, 264, 264, 294, 294, 314, 314, 327, 327, 390, 390, 404, 404, 426, 426, 448, 448, 479, 479, 612, 612, 763, 763, 784, 784, 826, 826, 882, 882]}, "dispersion_cm-1": {"(ζ, 0, 0)": {"ζ = 0": [-344, 0, 0, 0, 51, 71, 71, 97, 112, 124, 128, 163, 164, 165, 167, 204, 215, 230, 238, 260, 276, 281, 285, 299, 313, 314, 319, 361, 369, 379, 394, 396, 405, 409, 450, 454, 460, 507, 541, 685, 752, 754, 778, 778, 845, 857, 866, 884], "ζ = 1/2*": [-340, 49, 53, 66, 72, 90, 100, 112, 131, 140, 144, 153, 164, 173, 184, 193, 196, 224, 235, 253, 271, 272, 277, 288, 289, 304, 327, 356, 362, 384, 386, 393, 415, 429, 445, 458, 467, 501, 543, 701, 754, 757, 782, 785, 823, 837, 879, 888], "ζ = 1": [-340, 47, 52, 61, 88, 89, 105, 114, 125, 128, 138, 169, 170, 210, 210, 218, 223, 229, 232, 237, 244, 248, 269, 278, 290, 317, 331, 357, 364, 367, 373, 413, 425, 433, 446, 454, 466, 494, 544, 681, 755, 771, 781, 787, 812, 847, 877, 879]}, "(0, ζ, 0)": {"ζ = 0": [-344, 0, 0, 0, 51, 71, 71, 97, 112, 122, 128, 160, 163, 165, 170, 202, 215, 238, 258, 268, 281, 282, 284, 295, 299, 314, 334, 335, 369, 387, 392, 394, 407, 409, 454, 460, 479, 481, 544, 685, 746, 778, 778, 784, 812, 857, 858, 884], "ζ = 1/2*": [-342, 31, 51, 58, 78, 88, 96, 101, 107, 127, 132, 156, 174, 186, 190, 195, 206, 229, 237, 259, 270, 272, 284, 293, 303, 317, 322, 342, 357, 373, 384, 410, 410, 425, 452, 466, 476, 481, 544, 683, 749, 771, 780, 787, 815, 848, 873, 881], "ζ = 1": [-340, 47, 52, 61, 88, 89, 105, 114, 125, 128, 138, 169, 170, 210, 210, 218, 223, 229, 232, 237, 244, 248, 269, 278, 290, 317, 331, 357, 364, 367, 373, 413, 425, 433, 446, 454, 466, 494, 544, 681, 755, 771, 781, 787, 812, 847, 877, 879]}, "(0, 0, ζ)": {"ζ = 0": [0, 0, 0, 51, 68, 71, 97, 112, 117, 128, 143, 163, 165, 167, 175, 215, 220, 230, 238, 260, 277, 281, 286, 299, 314, 319, 329, 361, 369, 391, 394, 405, 409, 450, 454, 460, 470, 541, 587, 685, 748, 752, 778, 778, 829, 845, 857, 884], "ζ = 1/4*": [32, 44, 57, 58, 80, 89, 93, 110, 127, 130, 159, 167, 168, 174, 194, 209, 219, 234, 237, 262, 278, 281, 293, 301, 311, 324, 333, 357, 364, 384, 399, 410, 410, 448, 457, 459, 470, 511, 616, 680, 749, 751, 777, 779, 836, 846, 860, 886], "ζ = 1/2": [54, 54, 66, 66, 84, 84, 107, 107, 131, 131, 164, 164, 177, 177, 206, 206, 233, 233, 250, 250, 287, 287, 292, 292, 319, 319, 354, 354, 381, 381, 396, 396, 429, 429, 462, 462, 470, 470, 659, 659, 750, 750, 778, 778, 845, 845, 875, 875]}}, "density_of_states": {"bin_width_cm-1": 50, "percent_of_modes": [1, 11, 8, 10, 9, 10, 7, 7, 8, 6, 2, 0, 1, 2, 1, 8, 4, 4], "percent_imaginary": 1.1}, "mean_frequency_cm-1": null, "zero_point_energy_meV_per_atom": null, "vibrational_entropy_J_per_K_mol_atoms": null, "isochoric_heat_capacity_J_per_K_mol_atoms": null}, "ground_state": {"method": "r²SCAN+U", "program": "our DFT code", "energy_above_hull_meV_per_atom": 14, "magnetic_order": "antiferromagnetic", "kind_of_order_is_decided_in_this_method": false}, "notes_on_the_results": {"notes": ["There are imaginary modes at 3 of the 6 wavevectors that were calculated. The lowest calculated mode is 344i cm⁻¹ at Γ. It has 59% of its kinetic energy on V and 39% on O, and moves the atoms mostly along c. O moves furthest. So the crystal, as calculated, would distort at 0 K.", "The optical frequencies at Γ are without the shift of the longitudinal modes, which takes none above the highest.", "The sums over the modes don't count as values, since they need every mode to be real. With every imaginary mode, which is 1.1% of all, taken as a real one of the same size, the sums over the zone give a mean frequency of 362 cm⁻¹, a zero-point energy of 67.4 meV per atom, and at 298 K an entropy of 21.2 and a heat capacity of 18.9 J/(K·mol of atoms). The lowest gap in the spectrum runs from 706 to 746 cm⁻¹.", "The forces are those of its calculated antiferromagnetic order at 0 K.", "The remaining notes are on the crystal's structure and ground state.", "The crystal lies 14 meV per atom above another structure of this formula, one built by analogy with a form of NaVAsO₅, in space group P2_1/c.", "The magnetic order is undecided, since the lowest states are too close to rank with confidence."]}, "run_times": {"this_property": ["Our DFT code, r²SCAN+U single point, 123 runs (spin-polarised): from 33 s (32 atoms, 144 k-points) to 5.9 min (64 atoms, 72 k-points) on 16 vCPUs, summing to 3.8 h.", "Our DFT code, PBEsol+U single point, 2 runs (32 atoms, 24 k-points, spin-polarised): 18 to 24 s each on 4 vCPUs.", "Our DFT code, PBEsol+U single point, 2 runs (32 atoms, spin-polarised): 20 s (120 k-points) and 26 s (128 k-points) on 16 vCPUs (AMD EPYC).", "Our DFT code, PBEsol+U search for the lowest filling of the orbitals (32 atoms, 8 k-points, spin-polarised, light settings): 2.2 min on 4 vCPUs (Intel Xeon).", "Our DFT code, PBEsol+U relaxation (32 atoms, 48 k-points, spin-polarised, 6 steps): 25 s on 16 vCPUs (AMD EPYC).", "Our DFT code, PBEsol+U single point with band energies, 3 runs (32 atoms, 120 k-points, spin-polarised): from 23 s (bands at 11 k-points) to 47 s (bands at 136 k-points) on 16 vCPUs (AMD EPYC), summing to 98 s.", "Our DFT code, PBEsol+U DFPT permittivity and Born charges with their ground state (32 atoms, 120 k-points, further k-points of its own for the field's response, spin-polarised): 7.3 min on 16 vCPUs (AMD EPYC).", "phonopy, phonon spectrum and thermal properties from given force constants (16 atoms): 6 s on 4 vCPUs (AMD EPYC).", "phonopy, phonon density of states from given force constants (16 atoms): 4 s on 4 vCPUs (AMD EPYC).", "phonopy, phonon dispersion from given force constants (16 atoms): 2 s on 4 vCPUs (AMD EPYC).", "Together these used 64 vCPU-hours."]}}